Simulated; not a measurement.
{"material": "amorphous SiO₂/largely crystalline HfO₂ with an oxide layer of 75% Ho and 25% Ti", "family": "dipole layers between amorphous silica and largely crystalline hafnia", "design": {"dopant": "Ti", "codopant": "Ho", "share": 75}, "added_cations_1e14_per_cm2": {"Ho": 5.44, "Ti": 1.81}, "method": "Learned potentials made this structure. NEP89 quenched the two films, and PET-MAD relaxed them, and then, with every mass set to 25 u, melted the middle of the stack at 5000 K, held it at 3200 K for 4.5 ps, cooled it to 1400 K in 9 ps and then to 100 K, and relaxed it. r²SCAN in our DFT code at 500 eV (PAW, Γ point, dipole correction) then relaxed it for up to 12 steps, towards 0.12 eV/Å. Atoms tagged 0 stayed where the potentials put them, and those tagged 2 moved as one body. The undoped stacks' and crystalline oxides' values were calculated beforehand in our DFT code, with the same PAW files. A threshold shift is the vacuum step of a blank, which is the same stack with a layer of HfO₂, less this stack's. The learned potential is poor for open 4f shells, so it melted Y in place of Ho, and only the DFT relaxation tells the two apart. There Ho is trivalent, with its 4f electrons held in the core, so their levels are left out of the gap.", "check_against_measurements": "This method missed its check: for six elements, differences between mean shifts were 0.32 V off, where 0.25 was allowed and predicting no change gives 0.44. That supports a large change's direction, and not its size. The other quantities are unchecked. No measured shift was compared for Ho. Measured with Ti alone, in other stacks: about +0.25 V for 1 nm of its oxide (Maeng et al., Applied Physics Letters 96, 082905, 2010).", "limits": "There is no silicon channel, gate metal or fixed charge, and the layer was put at the interface by hand. The potentials have no explicit long-range electrostatics. PET-MAD's energies favour large dipoles more than r²SCAN's do, so it probably exaggerates differences between layers. The slab's free faces can set its gap. The melt's height is fixed by an assumed volume for each oxide, which the added thickness mostly repeats.", "note": "This is one small glass. Its step scatters from glass to glass by 0.6 to 1.2 V, depending on the layer, so only the mean of many is a prediction. A state's shares are as our DFT code divides it among the atoms, and another division would give other shares.", "caution": "Some of these results are doubtful; see the notes after them.", "zero_of_the_shifts": "The blank only adds HfO₂ to HfO₂, which should shift nothing, yet its vacuum step lies 0.26 ± 0.05 V from that of the stack with no layer, for an unknown cause. So the zero of these shifts is unsure by about that much, and those from the blank were mostly more negative than the measured ones. This layer's mean shift is negative from the blank and positive from the stack with no layer, so the calculation doesn't show which way it moves a threshold.", "threshold_shift_of_all_cells_V": {"mean": -0.199, "standard_error": 0.074, "cells": 127, "mean_from_the_stack_with_no_layer": 0.061}, "r2SCAN": {"vacuum_step_hafnia_less_silica_eV": -0.626, "slab_gap_eV": 3.786, "highest_filled_state_shares": {"O": 0.95, "Si": 0.0, "Hf": 0.05, "Ho": 0.0, "Ti": 0.0}, "lowest_empty_state_shares": {"O": 0.25, "Si": 0.01, "Hf": 0.03, "Ho": 0.02, "Ti": 0.69}, "threshold_shift_V": -0.641, "largest_force_left_eV_per_angstrom": 0.428, "dopants": {"Ho": {"effective_coordination_number": 5.36, "oxygen_bond_angstrom": 2.239, "share_of_its_oxygens_on_Si": 0.36, "share_of_its_oxygens_on_Hf": 0.64}, "Ti": {"effective_coordination_number": 4.4, "oxygen_bond_angstrom": 1.874, "share_of_its_oxygens_on_Si": 0.22, "share_of_its_oxygens_on_Hf": 0.44}}, "Si_O_Si_bridges": 42, "oxygens_on_one_Si": 12, "O_O_bonds": 0}, "structure_from_the_learned_potentials": {"cell_angstrom": [10.5, 10.5, 29.0], "elements": "O O Si O O O O O O Si Si O Si Si Si O O O Si O O O Si O O O Si Si O O Si O O O Si O Si O O Si O O O O O Si O Si O Si Si O O Si Si Si O O O O O Si O O O O Si Si O O O O Hf O O Hf Hf O O Hf O O O Hf O O O O O O O O O Hf O O O Hf Hf O O Hf O Hf O O Hf O Hf O Hf O O O Hf O Hf Hf O O O O O Hf Hf O Hf Hf Hf Hf O O O O O O Hf O O O O Hf O O O O O Ho O O O O O Ho Ho O O Ho Ho O Ti Ti O O Ho", "tags": "011110111000001011111011111000010110111000100010011000110110111011010101211221211111222112112222112221111222212121111222221121121111112211222222111111111111111111111", "positions_angstrom": [[4.499, 5.243, 8.073], [1.847, 2.859, 9.959], [6.198, 2.478, 10.854], [6.149, 2.348, 16.287], [4.826, 5.64, 12.771], [5.368, 9.921, 7.902], [10.145, 2.971, 12.123], [9.837, 9.221, 9.444], [8.569, 8.078, 13.635], [0.792, 3.009, 8.723], [7.914, 2.068, 6.449], [8.447, 5.785, 8.582], [2.76, 0.124, 5.708], [0.438, 2.083, 5.938], [8.88, 6.185, 10.075], [2.792, 8.955, 5.295], [10.131, 4.929, 13.682], [10.385, 6.696, 9.82], [9.07, 7.835, 15.172], [8.936, 5.022, 11.208], [1.912, 8.203, 10.197], [0.823, 3.657, 5.554], [5.079, 6.904, 11.852], [5.967, 1.175, 9.898], [7.345, 9.57, 18.448], [7.803, 2.528, 11.084], [2.27, 4.023, 11.058], [3.788, 9.513, 8.096], [1.086, 4.467, 8.004], [6.609, 2.054, 5.444], [2.963, 7.455, 6.126], [5.42, 6.451, 10.315], [4.731, 3.863, 5.818], [5.581, 2.395, 12.329], [4.807, 5.079, 9.656], [4.02, 1.155, 5.29], [10.197, 4.602, 12.126], [10.384, 8.781, 11.709], [7.95, 9.707, 11.619], [8.201, 5.135, 7.125], [9.337, 1.757, 5.696], [6.716, 5.608, 6.556], [9.879, 0.848, 10.899], [8.079, 3.522, 7.153], [2.84, 0.066, 7.328], [6.01, 0.874, 8.318], [5.752, 3.808, 10.007], [5.057, 2.26, 5.976], [9.622, 5.495, 6.355], [9.361, 2.35, 10.841], [9.402, 9.848, 10.913], [3.342, 8.028, 7.603], [1.396, 0.926, 5.248], [5.08, 5.308, 6.543], [3.026, 9.07, 11.005], [7.75, 8.201, 12.242], [7.493, 1.018, 7.639], [2.607, 10.201, 12.038], [2.687, 3.427, 12.502], [1.676, 6.366, 6.143], [3.378, 4.916, 10.353], [7.135, 1.05, 16.267], [9.833, 3.011, 9.446], [4.261, 6.503, 5.745], [3.774, 9.678, 9.713], [9.142, 9.196, 16.13], [0.707, 5.04, 6.492], [0.34, 8.157, 10.239], [0.707, 1.94, 7.52], [1.061, 5.05, 11.407], [5.08, 1.998, 7.589], [3.826, 7.963, 11.924], [9.037, 4.632, 22.213], [5.47, 10.095, 20.07], [0.425, 7.633, 18.003], [3.786, 2.045, 23.318], [7.286, 2.046, 23.32], [2.113, 2.227, 19.797], [5.535, 5.994, 23.693], [2.13, 8.859, 18.539], [2.046, 10.201, 20.083], [7.334, 4.92, 17.793], [0.318, 5.03, 17.953], [9.252, 8.915, 18.317], [0.282, 8.769, 21.937], [9.038, 3.19, 23.742], [3.785, 8.768, 21.934], [3.524, 2.501, 17.702], [3.381, 0.071, 15.018], [3.79, 6.046, 21.735], [7.978, 6.843, 15.864], [5.321, 7.76, 16.2], [7.28, 8.767, 21.935], [9.03, 9.881, 22.22], [7.284, 6.048, 21.735], [9.031, 0.746, 23.692], [1.998, 4.817, 20.052], [0.202, 6.235, 19.6], [5.533, 9.884, 22.223], [7.29, 3.518, 21.926], [2.035, 3.188, 23.736], [0.358, 1.094, 19.622], [5.763, 1.994, 19.333], [4.301, 1.328, 16.305], [9.045, 4.834, 20.043], [0.286, 6.049, 21.733], [5.538, 4.634, 22.211], [5.534, 0.749, 23.699], [0.282, 7.291, 23.323], [8.9, 7.306, 19.493], [3.784, 7.292, 23.323], [3.99, 8.004, 18.938], [9.03, 8.436, 23.747], [5.426, 5.168, 20.077], [1.492, 6.458, 16.379], [1.892, 7.365, 19.951], [7.279, 5.911, 19.582], [0.284, 2.045, 23.317], [2.033, 5.992, 23.689], [3.788, 3.516, 21.925], [2.034, 0.746, 23.69], [0.282, 0.797, 21.734], [5.94, 10.432, 16.432], [7.335, 0.82, 19.621], [7.28, 7.292, 23.324], [1.657, 4.325, 15.746], [1.973, 3.664, 18.263], [2.033, 9.88, 22.218], [5.491, 8.95, 17.97], [3.628, 6.163, 19.615], [3.003, 5.498, 17.791], [9.256, 10.048, 20.047], [9.016, 2.065, 19.762], [2.468, 8.276, 16.61], [3.792, 0.797, 21.736], [2.034, 8.435, 23.746], [3.948, 1.159, 19.6], [9.419, 3.204, 15.833], [7.281, 0.798, 21.736], [0.286, 3.518, 21.923], [5.531, 8.439, 23.752], [2.038, 4.632, 22.211], [9.034, 5.994, 23.691], [5.536, 3.192, 23.738], [8.204, 1.234, 17.488], [0.885, 1.82, 14.558], [3.786, 10.4, 17.955], [10.065, 0.879, 16.09], [6.208, 7.864, 12.567], [5.78, 4.973, 15.302], [6.35, 7.134, 18.332], [7.919, 1.148, 14.872], [4.207, 2.57, 14.67], [9.022, 3.531, 18.08], [3.64, 4.71, 14.263], [8.065, 7.301, 10.91], [10.497, 7.125, 15.278], [6.473, 3.064, 14.242], [3.761, 8.406, 14.846], [2.709, 6.555, 14.757], [6.462, 6.173, 16.514], [0.286, 3.572, 14.802], [0.44, 2.308, 17.848], [0.384, 10.229, 18.011], [2.763, 1.37, 13.325]]}, "structure_after_r2SCAN": {"cell_angstrom": [10.5, 10.5, 29.0], "elements": "O O Si O O O O O O Si Si O Si Si Si O O O Si O O O Si O O O Si Si O O Si O O O Si O Si O O Si O O O O O Si O Si O Si Si O O Si Si Si O O O O O Si O O O O Si Si O O O O Hf O O Hf Hf O O Hf O O O Hf O O O O O O O O O Hf O O O Hf Hf O O Hf O Hf O O Hf O Hf O Hf O O O Hf O Hf Hf O O O O O Hf Hf O Hf Hf Hf Hf O O O O O O Hf O O O O Hf O O O O O Ho O O O O O Ho Ho O O Ho Ho O Ti Ti O O Ho", "tags": "011110111000001011111011111000010110111000100010011000110110111011010101211221211111222112112222112221111222212121111222221121121111112211222222111111111111111111111", "positions_angstrom": [[4.499, 5.243, 8.073], [1.855, 2.723, 9.887], [6.259, 2.611, 10.816], [5.898, 1.639, 15.95], [4.514, 6.032, 12.963], [5.368, 9.921, 7.902], [10.171, 2.97, 12.158], [9.66, 9.242, 9.363], [8.248, 7.804, 13.373], [0.792, 3.009, 8.723], [7.914, 2.068, 6.449], [8.447, 5.785, 8.582], [2.76, 0.124, 5.708], [0.438, 2.083, 5.938], [8.831, 6.173, 10.078], [2.792, 8.955, 5.295], [10.19, 4.803, 13.714], [10.336, 6.69, 9.818], [8.763, 7.432, 14.865], [8.998, 5.082, 11.272], [1.773, 8.34, 9.807], [0.823, 3.657, 5.554], [4.763, 7.059, 11.79], [5.979, 1.289, 9.886], [6.96, 8.981, 18.142], [7.846, 2.507, 11.181], [2.28, 3.803, 11.035], [3.788, 9.513, 8.096], [1.086, 4.467, 8.004], [6.609, 2.054, 5.444], [2.963, 7.455, 6.126], [5.146, 6.479, 10.326], [4.731, 3.863, 5.818], [5.576, 2.704, 12.267], [4.834, 5.042, 9.639], [4.02, 1.155, 5.29], [10.282, 4.628, 12.137], [10.342, 8.745, 11.588], [7.878, 9.709, 11.52], [8.201, 5.135, 7.125], [9.337, 1.757, 5.696], [6.716, 5.608, 6.556], [9.883, 0.828, 10.924], [8.079, 3.522, 7.153], [2.84, 0.066, 7.328], [6.01, 0.874, 8.318], [6.018, 3.96, 9.905], [5.057, 2.26, 5.976], [9.622, 5.495, 6.355], [9.386, 2.332, 10.867], [9.339, 9.846, 10.869], [3.342, 8.028, 7.603], [1.396, 0.926, 5.248], [5.08, 5.308, 6.543], [2.801, 9.128, 10.796], [7.479, 8.197, 12.017], [7.493, 1.018, 7.639], [2.216, 10.334, 11.595], [2.558, 3.076, 12.429], [1.676, 6.366, 6.143], [3.544, 4.545, 10.435], [6.831, 0.295, 15.921], [9.848, 3.033, 9.491], [4.261, 6.503, 5.745], [3.835, 9.636, 9.702], [8.636, 8.694, 15.911], [0.707, 5.04, 6.492], [0.231, 8.197, 10.069], [0.707, 1.94, 7.52], [1.15, 4.947, 11.347], [5.08, 1.998, 7.589], [3.409, 8.004, 11.833], [8.628, 3.971, 21.808], [5.029, 9.424, 19.665], [0.01, 6.985, 17.633], [3.376, 1.384, 22.913], [6.876, 1.385, 22.915], [1.672, 1.578, 19.351], [5.126, 5.333, 23.288], [1.753, 8.179, 18.149], [1.67, 9.553, 19.684], [6.986, 4.33, 17.395], [-0.147, 4.395, 17.531], [8.851, 8.278, 18.016], [-0.128, 8.108, 21.532], [8.629, 2.529, 23.337], [3.376, 8.107, 21.529], [3.128, 1.813, 17.316], [3.051, -0.548, 14.663], [3.38, 5.385, 21.329], [7.809, 6.257, 15.477], [4.984, 7.08, 15.838], [6.871, 8.106, 21.53], [8.621, 9.22, 21.815], [6.874, 5.387, 21.329], [8.622, 0.085, 23.287], [1.568, 4.148, 19.626], [-0.189, 5.571, 19.202], [5.124, 9.223, 21.818], [6.881, 2.857, 21.521], [1.625, 2.526, 23.331], [-0.047, 0.463, 19.228], [5.335, 1.331, 18.938], [4.012, 0.689, 15.936], [8.639, 4.168, 19.63], [-0.123, 5.388, 21.328], [5.129, 3.973, 21.806], [5.125, 0.088, 23.294], [-0.127, 6.63, 22.918], [8.527, 6.667, 19.184], [3.375, 6.631, 22.918], [3.627, 7.286, 18.535], [8.62, 7.775, 23.342], [5.036, 4.54, 19.653], [1.026, 5.819, 15.949], [1.505, 6.702, 19.559], [6.902, 5.278, 19.199], [-0.125, 1.384, 22.912], [1.624, 5.331, 23.284], [3.379, 2.855, 21.519], [1.625, 0.084, 23.285], [-0.128, 0.136, 21.328], [5.612, 9.723, 16.066], [6.947, 0.233, 19.24], [6.871, 6.631, 22.919], [1.216, 3.514, 15.552], [1.557, 3.019, 17.769], [1.624, 9.218, 21.813], [5.116, 8.34, 17.665], [3.21, 5.467, 19.202], [2.583, 4.835, 17.377], [8.873, 9.434, 19.681], [8.624, 1.465, 19.376], [2.111, 7.551, 16.255], [3.382, 0.136, 21.33], [1.624, 7.774, 23.34], [3.498, 0.492, 19.197], [8.778, 2.764, 15.269], [6.872, 0.137, 21.331], [-0.123, 2.856, 21.517], [5.122, 7.778, 23.347], [1.628, 3.97, 21.806], [8.625, 5.333, 23.286], [5.127, 2.531, 23.332], [7.877, 0.592, 17.144], [0.37, 1.231, 14.236], [3.394, 9.719, 17.565], [9.702, 0.234, 15.79], [5.896, 8.136, 12.24], [5.715, 4.356, 14.94], [6.117, 6.582, 17.942], [7.674, 0.428, 14.558], [3.876, 2.018, 14.472], [8.623, 2.914, 17.673], [3.704, 4.206, 13.976], [7.85, 7.259, 10.737], [10.288, 6.995, 14.877], [6.679, 2.557, 14.167], [3.389, 7.682, 14.502], [2.349, 5.766, 14.472], [6.242, 5.664, 16.15], [-0.134, 3.025, 14.454], [-0.022, 1.668, 17.379], [0.009, 9.577, 17.646], [2.313, 1.0, 13.287]]}, "notes_on_the_results": {"known_limit": "Where our DFT code holds a lanthanide's 4f shell in the core, it uses pslibrary's PAW files with an added f projector. That projector was set by agreement with VASP, so a repeat in VASP isn't wholly independent. "}, "run_times": ["melt and quench of 2 cells with the learned potential PET-MAD, 64 runs (165 atoms): 2,099 to 6,058 s each on 4 vCPUs (AMD EPYC, Intel Xeon).", "r²SCAN relaxation in our DFT code, 128 runs (165 atoms): 140 to 911 s each on 16 vCPUs (AMD EPYC, Intel Xeon).", "HSE06 single point in our DFT code, 4 runs (165 atoms): 481 to 736 s each on 16 vCPUs (AMD EPYC)."]}